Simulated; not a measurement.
{"formula": "NaTiVCl6", "space_group": "C2/c", "property": "band gap", "method": {"name": "HSE06, without phonons or spin–orbit coupling", "program": "dft", "known_error": "In our tests on 44 magnetic insulators of 3d metals, HSE06 missed the measured gap, mostly an edge of absorption, by 0.7 eV on average, and was usually too wide."}, "notes": ["The least direct gap is taken within one spin.", "HSE06 can hold up moments and open a false gap in a compound that is really a metal, as many with one d electron or a mixed valence are.", "Coordinates of k are in the reciprocal axes of the conventional cell.", "The remaining notes are on the crystal's structure and ground state.", "r²SCAN+U can choose the wrong magnetic order, or give one to a crystal that really has none.", "With a U, an order of the d orbitals can distort a crystal far more than it really does."], "caution": "The crystal's structure or ground state is in some doubt; see the notes after the results.", "values": {"band_gap_eV": 2.24, "gap_type": "indirect", "valence_top_at": "zone-boundary point k = (0.5, 0.5, −0.5)", "conduction_bottom_at": "Γ", "least_direct_gap_eV": 2.31, "least_direct_gap_at": "zone-boundary point k = (0, 1, 0)", "sizes_of_the_largest_moments_within_atomic_spheres_μB": {"V": 2.49, "Ti": 0.85}}, "structure": {"cell": {"a": 6.367, "b": 10.877, "c": 12.307, "beta": 90.1}, "sites": [["Na", "4a", 0, 0, 0], ["Ti", "4e", 0, 0.334, 0.25], ["V", "4e", 0, 0.6665, 0.25], ["Cl", "8f", 0.1422, 0.4972, 0.3651], ["Cl", "8f", 0.1747, 0.1811, 0.3627], ["Cl", "8f", 0.1816, 0.1758, 0.863]], "relaxed_in": "r²SCAN+U (U = 1.4 eV on Ti and 1 eV on V)", "starting_structure": "a calculated one from the Alexandria database"}, "ground_state": {"method": "r²SCAN+U", "program": "dft", "energy_above_hull_meV_per_atom": 0, "band_gap_eV": 1.24, "magnetic_order": "ferromagnetic", "kind_of_order_is_decided_in_this_method": false}, "notes_on_the_results": {"notes": ["Both edges belong to the majority spin.", "The remaining notes are on the crystal's structure and ground state.", "The crystal's relaxation began in space group P-31c with 18 atoms in the primitive cell, and didn't keep that symmetry.", "The magnetic order is undecided, since the lowest states are too close to rank with confidence.", "The gap depends on the order: in r²SCAN+U and on the same k-points, another state, with opposed spins and no net moment, has a gap that is 0.06 eV wider."]}, "run_times": {"this_property": ["HSE06 single point with band energies (18 atoms, 24 k-points, bands at 2 k-points, spin-polarised): 97 s on 16 vCPUs (Intel Xeon)."]}}